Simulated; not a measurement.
{"formula": "YTiSbO6", "space_group": "P-31c", "property": "refractive index and optical absorption", "method": {"name": "r²SCAN by independent particles, moved to HSE06's gap, without excitons, local fields, phonons or spin–orbit coupling", "program": "dft", "known_error": "In our tests on 54 crystals with direct gaps over 1.2 eV, it missed the refractive index measured below the gap by 3% on average, while Abbe numbers were about a quarter too high, and absorption near the edge was often only half the measured."}, "notes": ["If p, d or f levels of Sb form a band edge, spin–orbit coupling mixes them, which can brighten a weak or forbidden transition, though not one that parity forbids.", "The onsets share the error of HSE06's gap. In our tests on 35 oxides of early transition metals to which it gave over 4 eV, HSE06's gap was always wider than the measured one, mostly an edge of absorption, by 1.0 eV on average.", "The remaining notes are on the crystal's structure and ground state.", "In a wide-gap oxide of Ti, V, Nb, Ta, Mo or W, the gap in r²SCAN is typically 0 to 15% below the measured edge of absorption, by our tests."], "values": {"refractive_index_at_long_wavelengths": 2.0, "electronic_permittivity": 3.99, "refractive_index_at_589_nm": 2.04, "refractive_index_at_589_nm_by_polarisation": {"across c": 2.08, "along c": 1.97}, "birefringence_at_long_wavelengths": 0.095, "birefringence_at_589_nm": 0.104, "abbe_number": 31, "onset_of_direct_absorption_at_1_per_μm_eV": 4.93, "onset_above_band_gap_eV": 0.18, "onset_of_direct_absorption_at_10_per_μm_eV": 5.07, "direct_absorption_at_589_nm_per_μm": 0, "efficiency_of_an_ideal_solar_cell_0.5_μm_thick_by_direct_absorption_percent": 0.0}, "structure": {"cell": {"a": 5.17, "c": 9.718}, "sites": [["Y", "2b", 0, 0, 0], ["Ti", "2c", "1/3", "2/3", 0.25], ["Sb", "2d", "2/3", "1/3", 0.25], ["O", "12i", 0.002, 0.3626, 0.1392]], "relaxed_in": "r²SCAN", "starting_structure": "a calculated one from the Alexandria database"}, "ground_state": {"method": "r²SCAN", "program": "dft", "energy_above_hull_meV_per_atom": 20, "magnetic_order": "none"}, "notes_on_the_results": {"notes": ["Every transition is moved up by 1.27 eV, which makes the least direct gap 4.81 eV, as in HSE06. The band gap in HSE06 is 4.75 eV, and without phonons nothing is absorbed between the two.", "The transition across r²SCAN's least direct gap, at Γ, is weak: its Kane energy 2|p|²/m is 0.03 eV, as a mean over polarisations (0.05 across c and 0.00 along c). Several states lie at each end, and the Kane energy is summed over those at one end. The first transition at that point whose mean Kane energy is 1 eV or more lies 0.47 eV higher.", "The polarisations' onsets lie close together: their spread, from where one reaches 1 per μm to where all do, is 0.02 eV.", "Up to 12 eV, the mean ε₂, smoothed, has peaks of 4.6 at 5.5 eV, 6.2 at 9.0 eV and 4.1 at 11.6 eV."]}, "run_times": {"this_property": ["HSE06 single point with band energies (18 atoms, 32 k-points, bands at 1 k-point): 17 s on 16 vCPUs (AMD EPYC).", "r²SCAN single point with independent-particle optics, 2 runs (18 atoms, 75 k-points): 20 s (1 k-point for the optics, 51 empty bands) and 5.0 min (71 empty bands) on 4 vCPUs (AMD EPYC).", "Together these used 26 vCPU-minutes."]}}